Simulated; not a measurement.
{"formula": "Na3MgHP2O8", "space_group": "P-1", "property": "Bader charges", "method": {"name": "r²SCAN, with Bader's analysis of the density", "program": "our DFT code", "known_error": "In our tests on over 100 crystals, our DFT code's and VASP's mean charges of an element differed by 0.01 e in the median, and by about 0.3 e at most, in perchlorates, where our DFT code's match a calculation with all the electrons."}, "notes": ["Sites are numbered by element in the order of the structure's list, and are given only where an element's atoms differ by 0.05 e or more.", "A Bader charge is not an oxidation state: in a salt it's usually smaller, and in an alloy it also counts how the atoms share the space.", "Our own script averages the atoms' charges, and gives any maximum of the density on a bond between two like atoms of a non-metal or metalloid to those atoms.", "The remaining notes are on the crystal's structure and ground state.", "The gap in r²SCAN is typically 20 to 30% too narrow, by our tests."], "structure": {"cell": {"a": 5.148, "b": 5.196, "c": 6.806, "alpha": 90.42, "beta": 91.74, "gamma": 117.17}, "sites": [["Na", "1a", 0, 0, 0], ["Na", "2i", 0.3375, 0.7029, 0.713], ["Mg", "1b", 0, 0, 0.5], ["H", "1c", 0, 0.5, 0], ["P", "2i", 0.3384, 0.6451, 0.2568], ["O", "2i", 0.2114, 0.3177, 0.2887], ["O", "2i", 0.2146, 0.783, 0.4006], ["O", "2i", 0.2414, 0.6863, 0.0428], ["O", "2i", 0.3269, 0.2078, 0.7275]], "relaxed_in": "r²SCAN", "starting_structure": "a measured one from the Crystallography Open Database"}, "values": {"mean_charges_e": {"Na": 0.89, "Mg": 1.79, "H": 0.64, "P": 3.87, "O": -1.61}, "charges_of_unlike_sites_e": {"O1": -1.63, "O2": -1.63, "O3": -1.54, "O4": -1.63}, "mean_basin_volumes_Å3": {"Na": 8.3, "Mg": 4.7, "H": 1.1, "P": 2.8, "O": 15.7}}, "ground_state": {"method": "r²SCAN", "program": "our DFT code", "energy_above_hull_meV_per_atom": 0, "magnetic_order": "none"}, "run_times": {"this_property": ["Our DFT code, r²SCAN single point with Bader charges (15 atoms, 245 k-points): 13 s on 16 vCPUs (AMD EPYC)."]}}